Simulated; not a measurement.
{"formula": "RuSi4P4", "space_group": "P1", "property": "Seebeck coefficient against doping and temperature", "of": {"carriers": "electrons"}, "method": {"name": "Boltzmann equation at a constant relaxation time, on HSE06's bands with spin–orbit coupling, as our own script fitted them to its levels and r²SCAN's", "program": "The DFT code and BoltzTraP2 26.3.1"}, "notes": ["BoltzTraP2 interpolated the bands from 670 k-points that symmetry leaves distinct, and misses further points near the edges by about 5 meV.", "Each mass is that of one parabolic band with as many electrons and the same conductivity or Seebeck coefficient.", "The values without an axis are for grains of all orientations side by side. In so low a symmetry the axes are the conductivity's principal ones, which are found anew at each doping and temperature.", "While one sign of carrier conducts, the coefficient depends on how the relaxation time changes with energy, and not on its length. The second set of values has scattering in proportion to the density of states, which in doped crystals missed measurements by more, nearly always falling short, and sometimes had the wrong sign.", "Doping only moves the Fermi level in the static crystal's bands, which is crude at 10²¹ per cm³. Phonon drag and polarons are left out, and whether the crystal can be so doped or so heated isn't calculated.", "The remaining notes are on the crystal's structure and ground state.", "The gap in r²SCAN is typically 20 to 30% too narrow, by our tests."], "caution": "Some of these results are doubtful; see the notes after them.", "values": {"net_doping_per_cm3": [1e+18, 1e+19, 1e+20, 1e+21], "seebeck_coefficient_microvolt_per_K": {"300 K": [-484, -291, -135, -53], "600 K": [-616, -419, -236, -105], "900 K": [-696, -498, -307, -148]}, "seebeck_coefficient_with_scattering_by_density_of_states_microvolt_per_K": {"300 K": [-394, -206, -55, -10], "600 K": [-510, -314, -133, -30], "900 K": [-585, -388, -198, -59]}, "seebeck_coefficient_by_axis_microvolt_per_K": {"best conducting": {"300 K": [-491, -298, -140, -39], "600 K": [-611, -414, -228, -84], "900 K": [-680, -482, -290, -127]}, "second": {"300 K": [-469, -276, -113, -60], "600 K": [-591, -395, -214, -119], "900 K": [-680, -482, -294, -169]}, "third": {"300 K": [-507, -319, -204, -86], "600 K": [-718, -522, -335, -138], "900 K": [-780, -582, -384, -169]}}, "conductivity_over_relaxation_time_1e18_per_ohm_m_s": {"300 K": [0.064, 0.63, 5.5, 34], "600 K": [0.048, 0.48, 4.4, 32], "900 K": [0.038, 0.38, 3.6, 29]}, "conductivity_over_relaxation_time_by_axis_1e18_per_ohm_m_s": {"best conducting": {"300 K": [0.11, 1.1, 10, 58], "600 K": [0.086, 0.85, 7.9, 51], "900 K": [0.064, 0.64, 6.1, 45]}, "second": {"300 K": [0.07, 0.68, 5.4, 25], "600 K": [0.044, 0.44, 3.8, 24], "900 K": [0.032, 0.31, 3.0, 23]}, "third": {"300 K": [0.011, 0.11, 1.0, 20], "600 K": [0.015, 0.15, 1.6, 20], "900 K": [0.018, 0.18, 1.9, 20]}}, "fermi_level_above_the_conduction_band_bottom_eV": {"300 K": [-0.07, -0.01, 0.07, 0.23], "600 K": [-0.23, -0.1, 0.02, 0.21], "900 K": [-0.41, -0.23, -0.05, 0.18]}, "conductivity_mass_in_electron_masses": {"300 K": [0.44, 0.45, 0.51, 0.83], "600 K": [0.59, 0.59, 0.63, 0.88], "900 K": [0.74, 0.74, 0.77, 0.96]}, "seebeck_mass_in_electron_masses": {"300 K": [0.93, 0.95, 1.1, 1.8], "600 K": [1.3, 1.3, 1.4, 1.9], "900 K": [1.6, 1.6, 1.7, 2.0]}, "highest_power_factor_over_relaxation_time_1e10_W_per_m_K2_s": {"300 K": 11, "600 K": 35, "900 K": 64}, "doping_at_that_power_factor_per_cm3": {"300 K": 3e+20, "600 K": 8e+20, "900 K": 1e+21}, "seebeck_coefficient_at_that_power_factor_microvolt_per_K": {"300 K": -89, "600 K": -115, "900 K": -148}, "with_a_coefficient_of_at_least_100_microvolt_per_K": {"highest_power_factor_over_relaxation_time_1e10_W_per_m_K2_s": {"300 K": 11}, "doping_at_that_power_factor_per_cm3": {"300 K": 2e+20}, "seebeck_coefficient_at_that_power_factor_microvolt_per_K": {"300 K": -100}}, "gap_of_these_bands_eV": 2.19}, "structure": {"cell": {"a": 4.952, "b": 5.652, "c": 6.181, "alpha": 85.5, "beta": 68.24, "gamma": 70.65}, "sites": [["Ru", "1a", 0, 0, 0], ["Si", "1a", 0.2375, 0.3455, 0.4333], ["Si", "1a", 0.3599, 0.5967, 0.8812], ["Si", "1a", 0.6713, 0.777, 0.2267], ["Si", "1a", 0.845, 0.974, 0.6902], ["P", "1a", 0.1609, 0.0181, 0.3199], ["P", "1a", 0.3425, 0.2297, 0.7592], ["P", "1a", 0.6209, 0.4132, 0.1237], ["P", "1a", 0.7677, 0.6447, 0.5643]], "relaxed_in": "r²SCAN", "starting_structure": "a calculated one from the Materials Project"}, "ground_state": {"method": "r²SCAN", "program": "dft", "energy_above_hull_meV_per_atom": 0, "magnetic_order": "none"}, "notes_on_the_results": {"notes": ["The bands are r²SCAN's, corrected by a fit to HSE06's own levels at 87 k-points. Near the edges the fit misses a point that is left out of it by about 9 meV, on average.", "The bands have a gap of 2.19 eV, against a gap of 1.64 eV in r²SCAN with spin–orbit coupling.", "Within 0.3 eV of their bottom, the conduction bands have minima at a point near k = (0.1, 0.38, 0.5) (2 valleys), at a point near k = (0.05, 0.01, −0.4) (2 valleys, 0.10 eV higher), at the zone-boundary point k = (0, 0.5, 0) (one valley, 0.14 eV higher), at the zone-boundary point k = (0.5, 0, 0.5) (one valley, 0.18 eV higher) and further off at other points. Here k is in the reciprocal axes of the conventional cell. Valleys with a barrier of under 15 meV between them count as one.", "The highest power factor is sought among the dopings of 10¹⁷ to 10²¹ per cm³ that give the coefficient the carriers' own sign, and leave the Fermi level within 0.5 eV of the gap. At 900 K it is still rising at one of those limits. At 300 K its coefficient is under 100 μV/K in size, so the carriers' own conduction of heat would leave a poor thermoelectric."], "on_the_method": {"known_error": "In our only tests with gaps over 1 eV in r²SCAN, on three oxides and TiCoSb, whose gaps reach 2.2 eV, it fell short of all 14 measured coefficients, typically by a third."}}, "run_times": {"this_property": ["r²SCAN+SOC single point with band energies, 8 runs (9 atoms, 75 k-points): from 10 s (bands at 19 k-points) to 30 s (bands at 141 k-points) on 16 vCPUs (AMD EPYC), summing to 3.1 min.", "Gaussian-process model of a hybrid's correction to the bands, 4 runs: 7 to 11 s each on 4 vCPUs (Intel Xeon), summing to 33 s.", "HSE06+SOC single point with band energies, 3 runs (9 atoms, 36 k-points, light settings): from 93 s (bands at 20 k-points) to 2.2 min (bands at 28 k-points) on 16 vCPUs (AMD EPYC), summing to 5.5 min.", "BoltzTraP2, band interpolation and Boltzmann transport (9 atoms, 18 bands, 670 irreducible k-points): 18 s on 4 vCPUs (Intel Xeon).", "BoltzTraP2, band interpolation and search for valleys (9 atoms, 18 bands, 670 irreducible k-points): 10 s on 4 vCPUs (Intel Xeon).", "Together these used 2.4 vCPU-hours."]}}